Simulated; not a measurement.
{"formula": "ThMgIr4", "space_group": "F-43m", "property": "Bader charges", "method": {"name": "r²SCAN, with Bader's analysis of the density", "program": "our DFT code", "known_error": "In our tests on over 100 crystals, our DFT code's and VASP's mean charges of an element differed by 0.01 e in the median, and by about 0.3 e at most, in perchlorates, where our DFT code's match a calculation with all the electrons."}, "notes": ["A Bader charge is not an oxidation state: in a salt it's usually smaller, and in an alloy it also counts how the atoms share the space.", "Our own script averages the atoms' charges, and gives any maximum of the density on a bond between two like atoms of a non-metal or metalloid to those atoms.", "Electrons between the atoms, as in an electride, count as an atom's unless the density has a maximum there.", "The values leave out spin–orbit coupling."], "values": {"mean_charges_e": {"Th": 1.83, "Mg": 1.63, "Ir": -0.86}, "mean_basin_volumes_Å3": {"Th": 19.8, "Mg": 6.1, "Ir": 20.2}}, "structure": {"cell": {"a": 7.528}, "sites": [["Th", "4a", 0, 0, 0], ["Mg", "4c", 0.25, 0.25, 0.25], ["Ir", "16e", 0.624, 0.624, 0.624]], "relaxed_in": "r²SCAN", "starting_structure": "a calculated one from the Open Quantum Materials Database"}, "ground_state": {"method": "r²SCAN", "program": "our DFT code", "energy_above_hull_meV_per_atom": 0, "magnetic_order": "none"}, "run_times": {"this_property": ["Our DFT code, r²SCAN single point with Bader charges (6 atoms, 1,024 k-points): 16 s on 4 vCPUs (Intel Xeon)."]}}